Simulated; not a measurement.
{"series": "The asymmetric 26.5° boundary (7 -12 4)/(-13 -6 2) (Σ19) in cubic conductors", "what_changes": "the conductor", "about": "These values are gathered from the members' own records, and the series may have further members that aren't given here. A pair of members is compared in the methods that have both. The methods disagree on it if two put it in opposite orders, each by more than any stated margin, and it's otherwise too close to tell if one is within that margin. Signs are counted likewise. A percentage is null where the mean size is within the margin. Agreement between methods doesn't show that they're right.", "quantities": [{"quantity": "the specific resistance at 300 K, in fΩ m²", "methods_and_checks": [{"for": ["Cu (fcc)", "Ir (fcc)", "Mo (bcc)", "Rh (fcc)"], "about": "Plane-wave DFT, of one flat boundary in a small repeat, which r²SCAN relaxed from learned potentials' proposals. A resistance is from the Landauer transmission, and leaves out the perfect crystals' ballistic one. This method missed its lab check. As a share of what measured polycrystals show for each boundary crossed, which is itself uncertain by up to twofold, the median resistance of three to five clean general boundaries was about 110% in Al, 30% in Cu and 30% in Ni. Against less certain measurements it was about 110% in Ag, 50% in Au and 90% in Mo. In Zn the search gave too few boundaries to compare. Earlier studies by this method missed too, as real boundaries in bulk metals resisted more than the calculated ones. These energies haven't been compared with measurements."}, {"for": ["Al3Sc (L12)", "CoSi2 (fluorite)", "NiAl (CsCl type)", "RuAl (CsCl type)"], "about": "Plane-wave DFT, of one flat boundary in a small repeat, which r²SCAN relaxed from learned potentials' proposals. A resistance is from the Landauer transmission, and leaves out the perfect crystals' ballistic one. We found no usable measurement of the resistance of a boundary or fault in such a compound. On elemental metals' clean boundaries this method missed its lab check, as in earlier studies, since real polycrystals resisted up to several times as much. These energies haven't been compared with measurements."}], "members": [{"member": "Cu (fcc)", "note": "Atoms in the middle between the two boundaries lie up to 0.2 Å from the crystal's sites, so the junction is strained where it meets the perfect crystals, and a longer cell may give other values. In r²SCAN another form, within 0.02 J/m² of this one, resists 7% more. In r²SCAN and PBEsol: a crystal's potential in the slab strays from its bulk's by over 0.15 eV somewhere, so the slab may be too short.", "r²SCAN": 0.187, "PBEsol": 0.186, "LAK": 0.19}, {"member": "Al3Sc (L12)", "note": "Fewer than two of the independent searches ended on a form that r²SCAN puts within 0.03 J/m² of this one, so a lower one may well exist. Atoms in the middle between the two boundaries lie up to 0.2 Å from the crystal's sites, so the junction is strained where it meets the perfect crystals, and a longer cell may give other values.", "r²SCAN": 1.79, "PBEsol": 1.77, "LAK": 1.81}, {"member": "CoSi2 (fluorite)", "note": "In r²SCAN another form, within 0.03 J/m² of this one, resists 6% less.", "r²SCAN": 1.86, "PBEsol": 1.78, "LAK": 1.94}, {"member": "Ir (fcc)", "r²SCAN": 0.609, "PBEsol": 0.596, "LAK": 0.636, "PBEsol+SOC": 0.63}, {"member": "Mo (bcc)", "r²SCAN": 0.938, "PBEsol": 0.889, "LAK": 1.0}, {"member": "NiAl (CsCl type)", "note": "In r²SCAN another form, within 0.02 J/m² of this one, resists 7% more.", "r²SCAN": 0.457, "PBEsol": 0.438, "LAK": 0.489}, {"member": "Rh (fcc)", "r²SCAN": 0.414, "PBEsol": 0.423, "LAK": 0.401}, {"member": "RuAl (CsCl type)", "note": "In r²SCAN another form, within 0.01 J/m² of this one, resists 5% less.", "r²SCAN": 1.31, "PBEsol": 1.23, "LAK": 1.4}], "agreement": {"margin": 0.06, "all methods": {"on_each_member's_sign": {"agree": 8, "disagree": 0}, "on_each_pair's_order": {"agree": 26, "disagree": 0, "too_close_to_tell": 2}}, "PBEsol against r²SCAN": {"on_each_member's_sign": {"agree": 8, "disagree": 0}, "on_each_pair's_order": {"agree": 26, "disagree": 0, "too_close_to_tell": 2}, "mean_difference": -0.0316, "mean_absolute_difference_as_percent_of_the_mean_size": 3.6, "mean_absolute_difference_in_changes_between_members_as_percent_of_their_mean_size": 5.2}, "LAK against r²SCAN": {"on_each_member's_sign": {"agree": 8, "disagree": 0}, "on_each_pair's_order": {"agree": 27, "disagree": 0, "too_close_to_tell": 1}, "mean_difference": 0.0376, "mean_absolute_difference_as_percent_of_the_mean_size": 4.3, "mean_absolute_difference_in_changes_between_members_as_percent_of_their_mean_size": 5.8}}}, {"quantity": "the energy, in J/m²", "methods_and_checks": [{"for": ["Cu (fcc)", "Ir (fcc)", "Mo (bcc)", "Rh (fcc)"], "about": "Plane-wave DFT, of one flat boundary in a small repeat, which r²SCAN relaxed from learned potentials' proposals. A resistance is from the Landauer transmission, and leaves out the perfect crystals' ballistic one. This method missed its lab check. As a share of what measured polycrystals show for each boundary crossed, which is itself uncertain by up to twofold, the median resistance of three to five clean general boundaries was about 110% in Al, 30% in Cu and 30% in Ni. Against less certain measurements it was about 110% in Ag, 50% in Au and 90% in Mo. In Zn the search gave too few boundaries to compare. Earlier studies by this method missed too, as real boundaries in bulk metals resisted more than the calculated ones. These energies haven't been compared with measurements."}, {"for": ["Al3Sc (L12)", "CoSi2 (fluorite)", "NiAl (CsCl type)", "RuAl (CsCl type)"], "about": "Plane-wave DFT, of one flat boundary in a small repeat, which r²SCAN relaxed from learned potentials' proposals. A resistance is from the Landauer transmission, and leaves out the perfect crystals' ballistic one. We found no usable measurement of the resistance of a boundary or fault in such a compound. On elemental metals' clean boundaries this method missed its lab check, as in earlier studies, since real polycrystals resisted up to several times as much. These energies haven't been compared with measurements."}], "members": [{"member": "Cu (fcc)", "note": "Atoms in the middle between the two boundaries lie up to 0.2 Å from the crystal's sites, so the junction is strained where it meets the perfect crystals, and a longer cell may give other values. In r²SCAN another form, within 0.02 J/m² of this one, resists 7% more. In r²SCAN and PBEsol: a crystal's potential in the slab strays from its bulk's by over 0.15 eV somewhere, so the slab may be too short.", "r²SCAN": 0.99, "PBEsol": 1.04, "RPBE": 0.81}, {"member": "Al3Sc (L12)", "note": "Fewer than two of the independent searches ended on a form that r²SCAN puts within 0.03 J/m² of this one, so a lower one may well exist. Atoms in the middle between the two boundaries lie up to 0.2 Å from the crystal's sites, so the junction is strained where it meets the perfect crystals, and a longer cell may give other values.", "r²SCAN": 1.16, "PBEsol": 1.13, "RPBE": 0.97}, {"member": "CoSi2 (fluorite)", "note": "In r²SCAN another form, within 0.03 J/m² of this one, resists 6% less.", "r²SCAN": 1.16, "PBEsol": 1.06, "RPBE": 0.94}, {"member": "Ir (fcc)", "r²SCAN": 2.09, "PBEsol": 2.29, "RPBE": 1.91}, {"member": "Mo (bcc)", "r²SCAN": 1.57, "PBEsol": 1.51, "RPBE": 1.4}, {"member": "NiAl (CsCl type)", "note": "In r²SCAN another form, within 0.02 J/m² of this one, resists 7% more.", "r²SCAN": 1.04, "PBEsol": 0.97, "RPBE": 0.86}, {"member": "Rh (fcc)", "r²SCAN": 1.74, "PBEsol": 1.92, "RPBE": 1.56}, {"member": "RuAl (CsCl type)", "note": "In r²SCAN another form, within 0.01 J/m² of this one, resists 5% less.", "r²SCAN": 1.31, "PBEsol": 1.3, "RPBE": 1.16}], "agreement": {"margin": 0.03, "all methods": {"on_each_member's_sign": {"agree": 8, "disagree": 0}, "on_each_pair's_order": {"agree": 25, "disagree": 1, "too_close_to_tell": 2}}, "PBEsol against r²SCAN": {"on_each_member's_sign": {"agree": 8, "disagree": 0}, "on_each_pair's_order": {"agree": 25, "disagree": 1, "too_close_to_tell": 2}, "mean_difference": 0.02, "mean_absolute_difference_as_percent_of_the_mean_size": 6.3, "mean_absolute_difference_in_changes_between_members_as_percent_of_their_mean_size": 29.4}, "RPBE against r²SCAN": {"on_each_member's_sign": {"agree": 8, "disagree": 0}, "on_each_pair's_order": {"agree": 27, "disagree": 0, "too_close_to_tell": 1}, "mean_difference": -0.181, "mean_absolute_difference_as_percent_of_the_mean_size": 13.1, "mean_absolute_difference_in_changes_between_members_as_percent_of_their_mean_size": 4.7}}}]}